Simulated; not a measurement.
{"formula": "La2Ni3CuSb4", "space_group": "P-4m2", "property": "relaxed structure and formation energy", "method": {"name": "r²SCAN", "program": "dft", "known_error": "On compounds other than oxides and halides in our tests, it missed measured formation enthalpies by 0.06 eV per atom and volumes by 1.6% on average. Its competing phases and elements may have used any of our builds. Put on one zero, their energies agreed within 0.13 meV per atom in nine of ten, but about one magnetic run in fifty ended in another state."}, "notes": ["A learned potential took the relaxation's first steps, and DFT finished it. No distortion of lower symmetry was looked for, except any that an order of spins or orbitals brings, so the crystal may be unstable against one.", "The values with spin–orbit coupling rest on a further run, with no atom moved. All the others leave it out.", "The hull is built from a list of measured and predicted phases of these elements, in the same method. Most of those were relaxed by a learned potential and then loosely by DFT, which in a few left the potential's cell as it was.", "In our tests the cohesive energies of 22 transition metals missed by 0.4 eV per atom on average, and a compound carries its elements' errors in proportion.", "The states at the Fermi level are averaged over about 0.1 eV.", "A label such as Ni1 counts that element's sites, in the structure's order.", "The formation energy is relative to double hcp La, ferromagnetic fcc Ni, fcc Cu and rhombohedral Sb.", "Our list of phases has no other structure of this formula, so none was compared."], "structure": {"cell": {"a": 4.523, "c": 10.036}, "sites": [["La", "2g", 0, 0.5, 0.2413], ["Ni", "1a", 0, 0, 0], ["Ni", "2g", 0, 0.5, 0.6178], ["Cu", "1b", 0.5, 0.5, 0], ["Sb", "1c", 0.5, 0.5, 0.5], ["Sb", "1d", 0, 0, 0.5], ["Sb", "2g", 0, 0.5, 0.87]], "relaxed_in": "r²SCAN", "before_relaxation": {"source": "a calculated one from the Alexandria database", "space_group": "P-4m2", "cell": {"a": 4.547, "c": 10.077}, "sites": [["La", "2g", 0, 0.5, 0.2421], ["Ni", "1a", 0, 0, 0], ["Ni", "2g", 0, 0.5, 0.6191], ["Cu", "1b", 0.5, 0.5, 0], ["Sb", "1c", 0.5, 0.5, 0.5], ["Sb", "1d", 0, 0, 0.5], ["Sb", "2g", 0, 0.5, 0.8699]]}}, "values": {"formation_energy_eV_per_atom": -0.721, "energy_above_hull_meV_per_atom": 8, "cohesive_energy_eV_per_atom": 4.31, "band_gap_eV": 0.0, "states_at_fermi_level_per_eV_per_atom": 0.31, "unenhanced_sommerfeld_coefficient_mJ_per_K2_per_mol_of_atoms": 0.74, "density_g_per_cm3": 8.12, "volume_Å3_per_atom": 20.53, "magnetic_order": "none", "formation_energy_with_spin_orbit_eV_per_atom": -0.718, "band_gap_with_spin_orbit_eV": 0.0, "states_at_fermi_level_with_spin_orbit_per_eV_per_atom": 0.32, "dimensions_of_bonding": 3, "is_polar": false, "nearest_neighbours_Å": {"Ni–Sb": 2.53, "Cu–Sb": 2.61, "La–Ni": 3.31}, "neighbours": {"La": "6 Ni (2 at 3.31 and 4 at 3.50 Å), 2 Cu at 3.31 Å and 8 Sb (4 at 3.39 and 4 at 3.44 Å) [1 more Sb at 3.73 Å]", "Ni1": "4 Sb at 2.61 Å, 4 Cu at 3.20 Å and 4 La at 3.31 Å", "Ni2": "5 Sb (1 at 2.53 and 4 at 2.55 Å) and 4 La at 3.50 Å", "Cu": "4 Sb at 2.61 Å, 4 Ni at 3.20 Å and 4 La at 3.31 Å", "Sb1 and Sb2": "4 Ni at 2.55 Å, 4 Sb at 3.20 Å and 4 La at 3.44 Å", "Sb3": "3 Ni (1 at 2.53 and 2 at 2.61 Å), 2 Cu at 2.61 Å and 4 La at 3.39 Å [1 more La at 3.73 Å]"}, "shortest_distances_of_other_pairs_Å": {"Ni–Ni": 3.98}, "lowest_mixture_of_other_formulas": [{"formula": "LaNi2Sb2", "space_group": "P4/nmm", "share_of_atoms": 0.5, "formation_energy_eV_per_atom": -0.742, "structure_is_by_analogy": true}, {"formula": "LaSb", "space_group": "Fm-3m", "share_of_atoms": 0.2, "formation_energy_eV_per_atom": -1.534, "structure_is_from": "the Materials Project"}, {"formula": "NiSb", "space_group": "P6_3/mmc", "share_of_atoms": 0.2, "formation_energy_eV_per_atom": -0.255, "structure_is_from": "the Materials Project"}, {"formula": "Cu", "share_of_atoms": 0.1}], "energy_above_that_mixture_meV_per_atom": 8}, "notes_on_the_results": {"notes": ["No lower state came from starting with parallel or opposed spins."]}, "run_times": {"relaxation_and_ground_state": ["The learned potential PET-OMat, first guess at the structure, which DFT may not use (10 atoms): 10 s on 4 vCPUs (AMD EPYC).", "r²SCAN single point, 9 runs (10 atoms): from 18 s (192 k-points, light settings) to 43 s (192 k-points, spin-polarised, light settings) on 4 vCPUs (AMD EPYC), summing to 4.3 min.", "r²SCAN single point, 3 runs (20 atoms, spin-polarised, light settings): from 24 s (98 k-points) to 41 s (96 k-points) on 16 vCPUs (AMD EPYC), summing to 90 s.", "r²SCAN relaxation (10 atoms, 196 k-points, 6 steps): 15 s on 16 vCPUs (AMD EPYC).", "r²SCAN single point with band energies (10 atoms, 216 k-points, bands at 115 k-points): 14 s on 16 vCPUs (AMD EPYC).", "r²SCAN single point with density of states (10 atoms, 147 k-points, 1,176-point k-mesh for the density of states): 13 s on 16 vCPUs (AMD EPYC).", "r²SCAN+SOC single point with density of states (10 atoms, 147 k-points, 1,176-point k-mesh for the density of states): 54 s on 16 vCPUs (AMD EPYC).", "Together these used 67 vCPU-minutes."]}}